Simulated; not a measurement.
{"formula": "Mg4Zn", "space_group": "I4/m", "property": "electric field gradients and quadrupole couplings", "method": {"name": "r²SCAN", "program": "dft", "known_error": "In our tests on 74 crystals, 83 quadrupole couplings of various elements lay typically 10% from the measured ones, and within 25% four times in five, though small ones can be far off."}, "caution": "Some of these results are doubtful; see the notes after them.", "structure": {"cell": {"a": 7.086, "c": 4.081}, "sites": [["Mg", "8h", 0.2088, 0.4032, 0], ["Zn", "2a", 0, 0, 0]], "relaxed_in": "r²SCAN", "starting_structure": "a calculated one from the Alexandria database"}, "values": {"sites": null}, "ground_state": {"method": "r²SCAN", "program": "dft", "energy_above_hull_meV_per_atom": 64, "magnetic_order": "none"}, "notes_on_the_results": {"notes": ["The gradients are for atoms at rest. Vzz is the tensor's principal value of largest size, in 10²¹ V/m², and η its asymmetry. C_Q is the size of eQVzz/h, for ⁶⁷Zn, which has spin 5/2 and Q = +122 mb (Stone, IAEA, INDC(NDS)-0833, 2021). None is given as a value, since a gradient at Zn didn't settle.", "The gradient at Zn didn't settle, since its Vzz of about +0.11 changes by 0.05 on a coarser mesh of k-points.", "Vzz at other sites: Mg −0.29.", "At another element's site that isn't called unsure, a coarser mesh of k-points may change the gradient by up to a quarter, or by 0.04 × 10²¹ V/m² where it is small.", "The remaining notes are on the crystal's structure and ground state.", "Another structure of this formula, one from Alexandria in space group I4/m too, with much the same sites, lies 23 meV per atom below the crystal."]}, "run_times": {"this_property": ["r²SCAN single point with electric field gradients (5 atoms, 4,000 k-points): 14 s on 16 vCPUs (Intel Xeon).", "r²SCAN single point with electric field gradients (5 atoms, 2,048 k-points): 11 s on 4 vCPUs (AMD EPYC).", "Together these used 4.5 vCPU-minutes."]}}